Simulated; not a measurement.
{"formula": "LiF", "space_group": "Fm-3m", "property": "the elastic constants, and the bulk, shear and Young's moduli", "method": {"name": "small strains, starting from the crystal as relaxed in optB86b-vdW", "program": "VASP 6.6.1", "run_in": "optB86b-vdW", "as_run": ["VASP strained the relaxed crystal, in optB86b-vdW."], "in_general": "The cell is strained slightly along each independent direction, its atoms are relaxed, and the elastic constants are read from the stresses, in the ground state's own method and magnetic order. The moduli are Hill's means for a dense polycrystal at 0 K. They say how a perfect crystal gives at first, and nothing of when it yields or breaks. Our DFT code, VASP or ABINIT gives the forces and stresses, and our own scripts fit the constants to them. Outside our DFT code they also relax the atoms, and they correct VASP's stress for its cutoff."}, "notes": ["VASP strained the relaxed crystal, in optB86b-vdW."], "structure": {"cell": {"a": 4.03}, "sites": [["Li", "4a", 0, 0, 0], ["F", "4b", 0.5, 0.5, 0.5]], "relaxed_in": "optB86b-vdW", "starting_structure": "a measured one from the Crystallography Open Database"}, "values": {"bulk_modulus_in_GPa": 70, "shear_modulus_in_GPa": 53, "Young's_modulus_in_GPa": 128}, "notes_on_the_results": {"notes": ["Elastic constants in GPa (atoms relaxed under strains of about 1%): C₁₁ = 126, C₁₂ = 42.6, C₄₄ = 62.6.", "A polycrystal, by Hill's mean: bulk modulus 70.5 GPa, shear modulus 53.2 GPa, Young's modulus 128 GPa, Poisson's ratio 0.20."]}, "run_times": {"this_calculation": ["The learned potential PET-OMat, finite-difference Hessian to precondition DFT's relaxation, 2 runs (2 atoms): 1 s each on 4 vCPUs (Intel Xeon).", "VASP, optB86b-vdW relaxation in a fixed cell for the elastic constants, 2 runs (2 atoms, 10×10×10 k-mesh, 1 step): 11 to 32 s each on 16 vCPUs.", "Together these used 12 vCPU-minutes."]}}